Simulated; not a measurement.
{"formula": "C8H7F3O6PbS", "space_group": "P-1", "property": "relaxed structure and formation energy", "method": {"name": "r²SCAN+rVV10", "program": "our DFT code", "known_error": "On molecular and organic crystals with hydrogen in our tests, none with a Hubbard U, it put 14 formation energies 0.1 eV per atom below their measured enthalpies, and made volumes 5% too small, on average. Its competing phases and elements may have used any of our builds. Put on one zero, their energies agreed within 0.13 meV per atom in nine of ten, but about one magnetic run in fifty ended in another state."}, "notes": ["The values with spin–orbit coupling rest on a further run, with no atom moved. All the others leave it out. In our tests on six compounds, our DFT code and VASP differed by 0.01 eV per atom on average in the coupling's effect on the formation energy.", "The hull is built from a list of measured and predicted phases of these elements, in the same method. Most of those were relaxed by a learned potential and then loosely by DFT, which in a few left the potential's cell as it was.", "Without spin–orbit coupling, which lowers free atoms of Tl, Pb, Bi and Po, the cohesive energy is too high.", "The formation energy leaves out zero-point energy, which matters with so much hydrogen.", "The cohesive energy is relative to free atoms, and not to free molecules.", "An organic compound can lie far above the hull and still keep, since its bonds change only over high barriers.", "The groups are judged by their atoms' distances, and leave out bonds to metals.", "A label such as H1 counts that element's sites, in the structure's order.", "Our list of phases has no other structure of this formula, so none was compared.", "In a crystal of molecules, the gap in r²SCAN+rVV10 was typically 35 to 45% narrower than by G₀W₀ in our tests."], "values": {"formation_energy_eV_per_atom": -0.779, "energy_above_hull_meV_per_atom": 268, "cohesive_energy_eV_per_atom": 4.78, "band_gap_eV": 2.63, "gap_is_direct": false, "least_direct_gap_eV": 2.69, "density_g_per_cm3": 2.87, "volume_Å3_per_atom": 11.03, "magnetic_order": "none", "formation_energy_with_spin_orbit_eV_per_atom": -0.767, "band_gap_with_spin_orbit_eV": 2.63, "least_direct_gap_with_spin_orbit_eV": 2.69, "covalent_groups_of_non_metals_per_formula_unit": {"C7H5O2": 1, "H2O": 1, "CF3O3S": 1}, "dimensions_of_bonding": 0, "is_polar": false, "nearest_neighbours_Å": {"H–O": 0.97, "H–C": 1.08, "C–O": 1.29, "C–F": 1.33, "O–S": 1.44, "Pb–O": 2.33}, "neighbours": {"Pb": "7 O at 2.33 to 2.81 Å [1 more O at 3.31 Å]", "H1, H2, H4, H5 and H6": "1 C at 1.08 to 1.09 Å", "H3 and H7": "1 O at 0.97 to 0.98 Å, facing 1 O at 1.79 to 1.89 Å (O–H···O 146 to 177°)", "C1": "3 F (2 at 1.33 and 1 at 1.34 Å) and 1 S at 1.85 Å", "C2, C4, C6, C7 and C8": "1 H at 1.08 to 1.09 Å and 2 C at 1.39 to 1.41 Å (C–C–C 126 to 132°)", "C3 and C5": "1 O at 1.29 Å and 2 C at 1.40 to 1.47 Å", "O1 and O3": "1 S at 1.44 to 1.47 Å and 1 Pb at 2.74 to 2.81 Å (S–O–Pb 115 to 149°)", "O2 and O6": "1 C at 1.29 Å and 2 Pb (1 at 2.33 to 2.38 and 1 at 2.71 to 2.78 Å)", "O4": "1 S at 1.45 Å", "O5": "2 H at 0.97 and 0.98 Å (106° apart) and 1 Pb at 2.47 Å", "S": "3 O (1 at 1.44, 1 at 1.45 and 1 at 1.47 Å) and 1 C at 1.85 Å", "F1, F2 and F3": "1 C at 1.33 to 1.34 Å"}, "lowest_mixture_of_other_formulas": [{"formula": "C", "share_of_atoms": 0.25}, {"formula": "H2O", "space_group": "R-3", "share_of_atoms": 0.231, "formation_energy_eV_per_atom": -1.067, "structure_is_from": "the Materials Project"}, {"formula": "(H3O)F", "space_group": "Pnma", "share_of_atoms": 0.192, "formation_energy_eV_per_atom": -1.363, "structure_is_from": "the Materials Project"}, {"formula": "CO2", "space_group": "Pa-3", "share_of_atoms": 0.173, "formation_energy_eV_per_atom": -1.384, "structure_is_from": "the Materials Project"}, {"formula": "PbF2", "space_group": "Pnma", "share_of_atoms": 0.115, "formation_energy_eV_per_atom": -2.591, "structure_is_from": "the Materials Project"}, {"formula": "S", "share_of_atoms": 0.038}], "energy_above_that_mixture_meV_per_atom": 268}, "structure": {"cell": {"a": 7.513, "b": 7.965, "c": 9.864, "alpha": 84.66, "beta": 77.45, "gamma": 88.81}, "sites": [["Pb", "2i", 0.2267, 0.092, 0.0414], ["H", "2i", 0.0565, 1.0012, 0.6188], ["H", "2i", 0.1912, 0.8651, 0.4222], ["H", "2i", 0.3714, 0.4052, 0.9102], ["H", "2i", 0.3633, 0.3795, 0.4541], ["H", "2i", 0.3758, 0.2899, 0.2373], ["H", "2i", 0.4519, 0.6952, 0.3869], ["H", "2i", 0.5243, 0.2803, 0.851], ["C", "2i", -0.0153, 0.5438, 0.2772], ["C", "2i", 0.1806, 0.9312, 0.6246], ["C", "2i", 0.2325, 0.9429, 0.7522], ["C", "2i", 0.2607, 0.8499, 0.5083], ["C", "2i", 0.4017, 0.8747, 0.7871], ["C", "2i", 0.4147, 0.7482, 0.4865], ["C", "2i", 0.48, 0.2379, 0.29], ["C", "2i", 0.4739, 0.2931, 0.42], ["O", "2i", 0.0412, 0.6958, 0.0231], ["O", "2i", 0.1267, 0.0222, 0.8457], ["O", "2i", 0.2372, 0.768, 0.1782], ["O", "2i", 0.2718, 0.4963, 0.081], ["O", "2i", 0.3936, 0.3029, 0.8622], ["O", "2i", 0.4367, 0.9173, 0.9016], ["S", "2i", 0.1496, 0.6353, 0.1219], ["F", "2i", 0.1346, 0.5538, 0.7594], ["F", "2i", 0.1052, 0.3348, 0.6515], ["F", "2i", 0.0741, 0.4501, 0.3614]], "relaxed_in": "r²SCAN+rVV10", "before_relaxation": {"source": "a measured one from the Crystallography Open Database", "space_group": "P-1", "cell": {"a": 7.685, "b": 8.232, "c": 9.959, "alpha": 84.92, "beta": 77.81, "gamma": 87.29}, "sites": [["Pb", "2i", 0.2287, 0.0856, 0.0351], ["H", "2i", 0.0649, 0.9682, 0.6297], ["H", "2i", 0.1969, 0.8602, 0.4441], ["H", "2i", 0.354, 0.368, 0.813], ["H", "2i", 0.377, 0.3442, 0.4578], ["H", "2i", 0.3779, 0.2608, 0.2583], ["H", "2i", 0.447, 0.7111, 0.4048], ["H", "2i", 0.495, 0.269, 0.879], ["C", "2i", 0.0083, 0.5575, 0.2745], ["C", "2i", 0.1766, 0.9212, 0.6328], ["C", "2i", 0.2331, 0.9382, 0.7552], ["C", "2i", 0.2573, 0.8471, 0.5161], ["C", "2i", 0.4047, 0.8816, 0.7846], ["C", "2i", 0.4163, 0.7552, 0.4897], ["C", "2i", 0.4734, 0.2218, 0.2969], ["C", "2i", 0.4729, 0.2748, 0.4254], ["O", "2i", 0.0319, 0.6946, 0.03], ["O", "2i", 0.127, 0.0109, 0.8496], ["O", "2i", 0.2329, 0.7739, 0.1682], ["O", "2i", 0.2725, 0.5115, 0.0765], ["O", "2i", 0.3893, 0.2968, 0.8708], ["O", "2i", 0.4405, 0.9253, 0.8964], ["S", "2i", 0.1522, 0.6427, 0.1198], ["F", "2i", 0.0934, 0.5541, 0.7525], ["F", "2i", 0.0964, 0.334, 0.6596], ["F", "2i", 0.1021, 0.4894, 0.3614]]}}, "measured": ["The calculation began from the structure of COD 4307059 (Inorganic Chemistry, 2007, doi:10.1021/ic061561f)."], "notes_on_the_results": {"notes": ["DFT reaches this structure both by itself and after a learned potential has taken the relaxation's first steps. No distortion of lower symmetry was looked for, except any that an order of spins or orbitals brings, so the crystal may be unstable against one.", "Its volume ends 6% smaller than in the measured structure from which it began. The calculation leaves out thermal and zero-point expansion.", "Through its 7 O, Pb shares edges with 2 Pb, and corners with 2 S. Through its 3 O, S shares corners with 2 Pb. That count leaves out C and F.", "The strongest bonds, judged by their lengths, form separate PbH₇C₇O₃ and CF₃SO₃ groups, and the shortest contact between those is H–O at 1.79 Å. Between atoms other than H it is Pb–O at 2.71 Å.", "The formation energy is relative to fcc Pb, H₂ molecules, graphite, O₂ molecules, orthorhombic S₈ and F₂ molecules.", "No moments survive from a start with parallel spins.", "The band gap is indirect, from the zone-boundary point k = (0.5, 0.5, 0) to the zone-boundary point k = (0.5, 0.5, 0.5). The least direct gap lies at the zone-boundary point k = (0.5, 0.5, 0.5). Here k is in the reciprocal axes of the conventional cell."]}, "run_times": {"relaxation_and_ground_state": ["The learned potential PET-MAD, first guess at the structure, which DFT may not use (52 atoms): 24 s on 4 vCPUs (Intel Xeon).", "Our DFT code, r²SCAN+rVV10 single point, 3 runs (52 atoms): from 7 s (12 k-points) to 15 s (18 k-points, spin-polarised) on 16 vCPUs (AMD EPYC), summing to 35 s.", "Our DFT code, r²SCAN+rVV10 relaxation, 3 runs (52 atoms): from 16 s (72 k-points, 2 steps) to 38 s (18 k-points, 19 steps) on 16 vCPUs (AMD EPYC), summing to 84 s.", "Our DFT code, r²SCAN+rVV10 single point with band energies, 2 runs (52 atoms, 18 k-points): 12 s (bands at 29 k-points) and 21 s (bands at 82 k-points) on 16 vCPUs (AMD EPYC).", "Our DFT code, r²SCAN+rVV10+SOC single point with band energies (52 atoms, 12 k-points, bands at 13 k-points): 22 s on 16 vCPUs (AMD EPYC).", "Together these used 48 vCPU-minutes."]}}